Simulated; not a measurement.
{"formula": "RbBiGeS4", "space_group": "P2_1/c", "property": "an insulator's quasiparticle gap, with spin–orbit coupling", "method": {"name": "G₀W₀ with spin–orbit coupling, starting from the crystal as relaxed in r²SCAN+rVV10", "program": "dft", "run_in": "G₀W₀ with spin–orbit coupling", "as_run": ["G₀W₀ from r²SCAN, by the DFT code, on the structure that r²SCAN+rVV10 relaxed in the DFT code, with the screening's full dependence on frequency and without phonons. Each band edge is then moved as spin–orbit coupling moves it in r²SCAN."], "by_quantity": ["band gap, least direct gap: G₀W₀ from r²SCAN, plus r²SCAN's shift by spin–orbit coupling"], "in_general": "One step of many-body perturbation theory corrects the band edges, usually r²SCAN's. With elements beyond Ni, each then moves as spin–orbit coupling moves it in r²SCAN. Excitons and phonons are left out. On 23 heavy-atom crystals it missed measured gaps by 0.2 eV on average and 0.9 at worst, mostly too wide. Beyond those, CsF's was 0.8 too narrow. Copper's filled d levels make gaps about 1 eV too narrow, probably partly because our basis is incomplete. The DFT code calculates the quasiparticle levels, and r²SCAN's with and without the coupling. Our own scripts extrapolate the first in plane waves and k-points, interpolate them onto the crystal's denser bands, and add the coupling's effect.", "caveats": ["No parameter was fitted to measurement, but r²SCAN is G₀W₀'s usual start here because it came nearest to measured gaps in tests, which may have included this crystal."]}, "notes": ["G₀W₀ from r²SCAN, by the DFT code, on the structure that r²SCAN+rVV10 relaxed in the DFT code, with the screening's full dependence on frequency and without phonons. Each band edge is then moved as spin–orbit coupling moves it in r²SCAN."], "caution": "Some of these results are doubtful; see the notes after them.", "structure": {"cell": {"a": 6.57, "b": 6.784, "c": 17.804, "beta": 108.32}, "sites": [["Rb", "4e", 0.225, 0.2505, 0.466], ["Bi", "4e", 0.2626, 0.2052, 0.2205], ["Ge", "4e", 0.2936, 0.7306, 0.8413], ["S", "4e", 0.0859, 0.7527, 0.4167], ["S", "4e", 0.0858, 0.6734, 0.7174], ["S", "4e", 0.4735, 0.5124, 0.1355], ["S", "4e", 0.5025, 0.0037, 0.1445]], "relaxed_in": "r²SCAN+rVV10", "starting_structure": "a measured one from the Crystallography Open Database"}, "values": {"band_gap_by_G₀W₀_plus_r²SCAN's_shift_by_spin–orbit_coupling_in_eV": 2.59, "least_direct_gap_by_G₀W₀_plus_r²SCAN's_shift_by_spin–orbit_coupling_in_eV": 2.7, "excess_of_the_least_direct_gap_over_the_band_gap_by_G₀W₀_plus_r²SCAN's_shift_by_spin–orbit_coupling_in_eV": 0.12}, "notes_on_the_results": {"notes": ["Band gap in G₀W₀, with spin–orbit coupling: 2.59 eV, indirect, from a point near k = (0.21, 0.17, −0.46) to the zone-boundary point k = (0.5, 0, 0). The least direct gap is 2.70 eV, at the zone-boundary point k = (0.5, 0, 0). Here k is in the reciprocal axes of the conventional cell. Without the coupling the band gap is 2.96 eV. The steps and the error that follow are of that gap.", "In r²SCAN without rVV10, G₀W₀'s two edge states lie 2.13 eV apart. With bare exact exchange in place of r²SCAN's exchange and correlation they would lie 8.1 eV apart, so screening takes back 5.2 eV. The quasiparticles' weights Z are 0.75 at the top and 0.79 at the bottom.", "Convergence: 9 k-points, with the screening and the empty bands cut off at 100 eV, give an unconverged 2.90 eV. Extrapolating the mesh, from 4 and 9 points, changes that by −0.02 eV. Extrapolating the basis, by runs with harder PAW files and cutoffs of up to 260 eV on a coarser mesh, and by a remainder that is fitted to higher cutoffs in small cells, changes it by +0.09 eV. An edge lies between the mesh's points, where the correction is interpolated. The numerical error is about ±0.06 eV, mostly from the basis."], "on_the_method": {"caveats": ["An edge lies between the mesh's points, where the correction is interpolated. The numerical error is about ±0.06 eV, mostly from the basis."], "uncertainty_of_the_calculation": {"band gap": "0.06 eV"}}}, "run_times": {"this_calculation": ["G₀W₀@r²SCAN quasiparticle energies with their ground state, 2 runs (28 atoms): 32 s (4 k-points, 1,835 bands, 100 eV screening cutoff) and 69 s (2 k-points, 1,981 bands, 105 eV screening cutoff) on 16 vCPUs.", "G₀W₀@r²SCAN quasiparticle energies with their ground state, 3 runs (28 atoms): from 36 s (9 k-points, 1,835 bands, 100 eV screening cutoff) to 8.6 min (2 k-points, 7,312 bands, 260 eV screening cutoff) on 60 vCPUs (AMD EPYC), summing to 10 min.", "G₀W₀@r²SCAN quasiparticle energies with their ground state (28 atoms, 2 k-points, 1,835 bands, 100 eV screening cutoff): 55 s on 4 vCPUs (AMD EPYC).", "r²SCAN+rVV10 single point with band energies, 2 runs (28 atoms, 12 k-points): 5 s (bands at 2 k-points) and 6 s (bands at 4 k-points) on 16 vCPUs (AMD EPYC).", "r²SCAN single point (28 atoms, 12 k-points): 12 s on 4 vCPUs (AMD EPYC).", "r²SCAN single point (28 atoms, 60 k-points): 11 s on 16 vCPUs (AMD EPYC).", "r²SCAN single point with band energies, 3 runs (28 atoms, 12 k-points): from 12 s (bands at 15 k-points) to 27 s (bands at 58 k-points) on 16 vCPUs (Intel Xeon), summing to 54 s.", "r²SCAN single point with band energies (28 atoms, 12 k-points, bands at 2 k-points): 13 s on 4 vCPUs (AMD EPYC).", "r²SCAN+SOC single point with band energies (28 atoms, 12 k-points, with a search for the band edges over many further k-points): 37 s on 16 vCPUs (AMD EPYC).", "Together these used 11 vCPU-hours."]}}